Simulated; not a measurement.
{"formula": "C26H22N4O2", "space_group": "P-1", "property": "band gap", "method": {"name": "HSE06, without phonons or spin–orbit coupling, but for the values that name the coupling", "program": "dft", "known_error": ""}, "notes": ["Coordinates of k are in the reciprocal axes of the conventional cell."], "values": {"band_gap_eV": 2.84, "gap_type": "direct", "valence_top_at": "zone-boundary point k = (0.5, 0.5, −0.5)", "conduction_bottom_at": "zone-boundary point k = (0.5, 0.5, −0.5)", "least_direct_gap_eV": 2.84, "band_gap_with_spin_orbit_eV": 2.84}, "structure": {"cell": {"a": 7.784, "b": 8.266, "c": 9.043, "alpha": 111.02, "beta": 109.57, "gamma": 95.57}, "sites": [["C", "2i", 0.033, 0.2215, 0.4714], ["C", "2i", 0.0622, 0.3497, 0.0139], ["C", "2i", 0.1181, 0.0976, 0.3895], ["C", "2i", 0.1271, 0.3212, 0.6496], ["C", "2i", 0.1266, 0.6658, 0.0803], ["C", "2i", 0.1518, 0.7598, 0.6273], ["C", "2i", 0.1883, 0.5177, 0.0943], ["C", "2i", 0.2147, 0.8078, 0.8048], ["C", "2i", 0.2736, 0.699, 0.5479], ["C", "2i", 0.2888, 0.0791, 0.4875], ["C", "2i", 0.2975, 0.2922, 0.7355], ["C", "2i", 0.3934, 0.7966, 0.8938], ["C", "2i", 0.4507, 0.6952, 0.648], ["H", "2i", 0.0507, 0.0136, 0.252], ["H", "2i", 0.0711, 0.421, 0.7221], ["H", "2i", 0.1256, 0.8531, 0.8731], ["H", "2i", 0.2264, 0.7951, 0.144], ["H", "2i", 0.2566, 0.2273, 0.08], ["H", "2i", 0.2343, 0.6615, 0.4111], ["H", "2i", 0.3356, 0.5335, 0.1686], ["H", "2i", 0.3559, 0.9826, 0.4252], ["H", "2i", 0.3714, 0.3686, 0.8743], ["H", "2i", 0.4461, 0.8335, 0.032], ["H", "2i", 0.4492, 0.3451, 0.409], ["O", "2i", 0.1153, 0.2014, 0.0235], ["N", "2i", 0.3798, 0.1738, 0.6582], ["N", "2i", 0.4884, 0.256, 0.1817]], "relaxed_in": "r²SCAN+rVV10", "starting_structure": "a measured one from the Crystallography Open Database"}, "ground_state": {"method": "r²SCAN+rVV10", "program": "dft", "energy_above_hull_meV_per_atom": 203, "band_gap_eV": 2.0, "magnetic_order": "none"}, "notes_on_the_results": {"notes": ["The valence bands are as high at a point near k = (0.38, 0.32, −0.67), to within 0.01 eV.", "Spin–orbit coupling doesn't change the gap in r²SCAN on this structure, and so is taken not to change HSE06's.", "The remaining notes are on the crystal's structure and ground state.", "Its volume ends 6% smaller than in the measured structure from which it began. The calculation leaves out thermal and zero-point expansion."]}, "run_times": {"this_property": ["HSE06 single point with band energies (54 atoms, 3×3×3 k-mesh, bands at 8 k-points): 61 s on 32 vCPUs (Intel Xeon).", "r²SCAN single point, 2 runs (54 atoms): 8 s (3×3×3 k-mesh) and 19 s (96 k-points) on 16 vCPUs (AMD EPYC).", "r²SCAN single point with band energies, 3 runs (54 atoms, 3×3×3 k-mesh): from 12 s (bands at 38 k-points) to 24 s (bands at 126 k-points) on 16 vCPUs (AMD EPYC), summing to 48 s.", "r²SCAN+SOC single point with band energies (54 atoms, 3×3×3 k-mesh, with a search for the band edges over many further k-points): 20 s on 16 vCPUs (AMD EPYC).", "Together these used 58 vCPU-minutes.", "Of these, the runs added for a study of the band edges with spin–orbit coupling (methods run: r²SCAN, r²SCAN+SOC) used 25 vCPU-minutes.", "A calculation may also rest on runs that weren't added for it."]}}